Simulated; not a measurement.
{"formula": "MnNi6As", "space_group": "P4/mmm", "property": "electric field gradients and quadrupole couplings", "method": {"name": "r²SCAN", "program": "our DFT code", "known_error": "In our tests on 74 crystals, none a known magnet or with a U, 83 quadrupole couplings lay typically 10% from the measured ones, but small ones can be far off, and in four salts with nearly degenerate d orbitals Fe's Mössbauer splittings were mostly 1.6 to 3 times too large."}, "notes": ["The gradients are for atoms at rest. Vzz is the tensor's principal value of largest size. A coupling is the size of eQVzz/h, for the isotope's tabulated quadrupole moment Q (Stone, IAEA, INDC(NDS)-0833, 2021). A site's number counts its element's sites in the structure's order.", "The gradients are those of the magnetic state, whose order, uneven filling of the orbitals or slight distortion can give a site a gradient or an asymmetry that the structure's symmetry forbids. Where it makes a site's atoms differ, the largest is given. An NQR line leaves out the hyperfine field of that order, which would split it.", "The remaining notes are on the crystal's structure and ground state.", "r²SCAN can give a metal moments that are too large, or that the real one lacks, and can choose the wrong order."], "caution": "Some of these results are doubtful; see the notes after them.", "values": {"sites": {"Mn": {"Vzz_1e21_V_per_m2": -0.78, "asymmetry": 0.0, "isotope": "55Mn", "quadrupole_coupling_size_MHz": 6.21, "highest_NQR_line_MHz": 1.86}, "Ni1": {"Vzz_1e21_V_per_m2": 2.79, "asymmetry": 0.11, "isotope": "61Ni", "quadrupole_coupling_size_MHz": 10.9, "highest_NQR_line_MHz": 5.48}, "Ni2": {"Vzz_1e21_V_per_m2": -0.87, "asymmetry": 0.56, "isotope": "61Ni", "quadrupole_coupling_size_MHz": 3.41, "highest_NQR_line_MHz": 1.79}, "As": {"Vzz_1e21_V_per_m2": -1.76, "asymmetry": 0.0, "Vzz_axis": "along c", "isotope": "75As", "quadrupole_coupling_size_MHz": 13.2, "highest_NQR_line_MHz": 6.61}}}, "structure": {"cell": {"a": 5.025, "c": 3.555}, "sites": [["Mn", "1a", 0, 0, 0], ["Ni", "2f", 0, 0.5, 0], ["Ni", "4k", 0.2493, 0.2493, 0.5], ["As", "1c", 0.5, 0.5, 0]], "relaxed_in": "r²SCAN", "starting_structure": "a calculated one from the Alexandria database"}, "ground_state": {"method": "r²SCAN", "program": "our DFT code", "energy_above_hull_meV_per_atom": 32, "magnetic_order": "ferromagnetic"}, "notes_on_the_results": {"notes": ["By Löwdin's projections, As's p orbital along the axis of Vzz holds 1.30 electrons, and the two across it 1.28 each on average. These counts move charge from anions to cations, so they compare only between sites with like neighbours, and to about 0.03 electron. In our tests an imbalance of under 0.2 electron followed the gradient poorly.", "The gradient at Ni1 and Ni2 is less sure than the known error says. In our repeats of gradients over 0.3 × 10²¹ V/m² that passed our other checks, our DFT code's and VASP's sizes differed by over a quarter at 17 of 48 sites of Ni and 12 of 44 of Ir, against 4% of all others.", "At Mn, Ni1 and Ni2, a coarser mesh of k-points may change the gradient by up to a quarter, or by 0.04 × 10²¹ V/m² where it is small."]}, "run_times": {"this_property": ["Our DFT code, r²SCAN single point with electric field gradients, 2 runs (8 atoms, spin-polarised): 42 s (1,944 k-points) and 67 s (4,096 k-points) on 16 vCPUs (AMD EPYC).", "Our DFT code, r²SCAN single point (8 atoms, 980 k-points, spin-polarised): 1.7 min on 4 vCPUs (AMD EPYC).", "Together these used 36 vCPU-minutes."]}}